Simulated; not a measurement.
{"formula": "LiCrW2O8", "space_group": "C2/c", "property": "effective masses", "method": {"name": "r²SCAN+U without spin–orbit coupling or phonons, as the bare bands' conductivity masses, averaged over each edge's carriers at 300 K", "program": "The DFT code and BoltzTraP2 26.3.1"}, "notes": ["A carrier's mass is the harmonic mean over directions.", "The distance to the next band is the least at one k-point, among the states within 0.1 eV of the edge.", "Spin–orbit coupling on its heavy atoms can change the masses markedly.", "The moments are held in their order, which a real crystal may have lost at 300 K. Another order, even of nearly the same energy, can halve or double a heavy mass.", "These masses can depend strongly on the U, and with the same U two codes differed by a quarter in one of our tests. Real carriers in such a crystal may hop as small polarons, which are left out.", "Coordinates of k are in the reciprocal axes of the conventional cell.", "The remaining notes are on the crystal's structure and ground state.", "In our tests on oxides, the gap in r²SCAN with a U missed measured ones by 0.5 eV on average, and was about as often too wide as too narrow.", "r²SCAN+U can choose the wrong magnetic order, or give one to a crystal that really has none."], "caution": "Some of these results are doubtful; see the notes after them.", "values": {"electron_mass_mₑ": 3.6, "electron_masses_by_direction_mₑ": {"at 15° from c": 2.4, "along b": 4.3, "at 15° from the normal to the bc plane": 5.3}, "electron_density_of_states_mass_mₑ": 6.9, "effective_density_of_conduction_states_at_300_K_per_cm3": 4.6e+20, "conduction_bottom_at": "Γ", "distance_to_the_next_conduction_band_of_its_spin_eV": 0.13, "hole_mass_mₑ": 10, "hole_masses_by_direction_mₑ": {"at 9° from the normal to the ab plane": 4.6, "at 9° from a": 24, "along b": 37}, "hole_density_of_states_mass_mₑ": 9.8, "effective_density_of_valence_states_at_300_K_per_cm3": 7.7e+20, "valence_top_at": "zone-boundary point k = (0, 1, 0.5)", "distance_to_the_next_valence_band_of_its_spin_eV": 0.14}, "structure": {"cell": {"a": 9.236, "b": 11.37, "c": 4.888, "beta": 90.41}, "sites": [["Li", "4e", 0, 0.1541, 0.25], ["Cr", "4e", 0, 0.6749, 0.25], ["W", "8f", 0.2494, 0.4086, 0.2597], ["O", "8f", 0.1183, 0.3187, 0.085], ["O", "8f", 0.1228, 0.1955, 0.6048], ["O", "8f", 0.135, 0.4399, 0.5815], ["O", "8f", 0.1465, 0.0476, 0.051]], "relaxed_in": "r²SCAN+U (U = 1 eV on Cr and 3 eV on W)", "starting_structure": "a calculated one from the Materials Project"}, "ground_state": {"method": "r²SCAN+U", "program": "dft", "energy_above_hull_meV_per_atom": 0, "magnetic_order": "antiferromagnetic"}, "notes_on_the_results": {"notes": ["HSE06 puts the conduction bottom at zone-boundary point k = (0.5, 0.5, 0), so the electrons' masses may differ from these."], "on_the_method": {"known_error": "We have no test on magnets or on bands as narrow as its electrons' and holes', whose masses depend strongly on the functional and the U, and whose real carriers often hop as small polarons."}}, "run_times": {"this_property": ["r²SCAN+U single point with band energies, 6 runs (24 atoms, 168 k-points, spin-polarised): from 31 s (bands at 1 k-point) to 2.4 min (bands at 320 k-points) on 16 vCPUs (AMD EPYC), summing to 9.9 min.", "BoltzTraP2, band interpolation and Boltzmann transport (24 atoms, 12 bands, 588 irreducible k-points): 9 s on 4 vCPUs (Intel Xeon).", "Together these used 2.6 vCPU-hours."]}}